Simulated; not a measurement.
{"formula": "La3Zn8Ga3", "space_group": "C2/m", "property": "relaxed structure and formation energy", "method": {"name": "r²SCAN", "program": "dft", "known_error": "On alloys and other crystals with few anions or none in our tests, it missed measured formation enthalpies by 0.05 eV per atom and volumes by 1.5% on average. Its competing phases and elements may have used any of our builds. Put on one zero, their energies agreed within 0.13 meV per atom in nine of ten, but about one magnetic run in fifty ended in another state."}, "notes": ["A learned potential took the relaxation's first steps, and DFT finished it. No distortion of lower symmetry was looked for, except any that an order of spins or orbitals brings, so the crystal may be unstable against one.", "The hull is built from a list of measured and predicted phases of these elements, in the same method. Most of those were relaxed by a learned potential and then loosely by DFT, which in a few left the potential's cell as it was.", "The states at the Fermi level are averaged over about 0.1 eV.", "A label such as La1 counts that element's sites, in the structure's order.", "The formation energy is relative to double hcp La, hcp Zn and α-Ga.", "Our list of phases has no other structure of this formula, so none was compared."], "structure": {"cell": {"a": 16.177, "b": 4.448, "c": 9.299, "beta": 125.04}, "sites": [["La", "2a", 0, 0, 0], ["La", "4i", 0.3057, 0, 0.3044], ["Zn", "4i", 0.1429, 0, 0.8693], ["Zn", "4i", 0.1495, 0, 0.4228], ["Zn", "4i", 0.3397, 0, 0.9802], ["Zn", "4i", 0.4988, 0, 0.29], ["Ga", "2c", 0, 0, 0.5], ["Ga", "4i", 0.3435, 0, 0.7137]], "relaxed_in": "r²SCAN", "before_relaxation": {"source": "a calculated one from the Alexandria database", "space_group": "C2/m", "cell": {"a": 16.271, "b": 4.505, "c": 9.286, "beta": 124.65}, "sites": [["La", "2a", 0, 0, 0], ["La", "4i", 0.3048, 0, 0.3047], ["Zn", "4i", 0.1428, 0, 0.8676], ["Zn", "4i", 0.1487, 0, 0.4223], ["Zn", "4i", 0.3396, 0, 0.9809], ["Zn", "4i", 0.4986, 0, 0.2934], ["Ga", "2c", 0, 0, 0.5], ["Ga", "4i", 0.3436, 0, 0.7132]]}}, "values": {"formation_energy_eV_per_atom": -0.446, "energy_above_hull_meV_per_atom": 63, "cohesive_energy_eV_per_atom": 2.74, "band_gap_eV": 0.0, "states_at_fermi_level_per_eV_per_atom": 0.38, "unenhanced_sommerfeld_coefficient_mJ_per_K2_per_mol_of_atoms": 0.89, "density_g_per_cm3": 6.96, "volume_Å3_per_atom": 19.57, "magnetic_order": "none", "dimensions_of_bonding": 3, "is_polar": false, "nearest_neighbours_Å": {"Zn–Ga": 2.51, "Zn–Zn": 2.53, "La–Zn": 3.13}, "neighbours": {"La1": "12 Zn at 3.17 to 3.50 Å and 4 Ga at 3.27 Å", "La2": "11 Zn at 3.13 to 3.36 Å and 5 Ga (2 at 3.21, 2 at 3.40 and 1 at 3.49 Å)", "Zn1": "5 Zn (2 at 2.56, 1 at 2.73 and 2 at 2.92 Å), 1 Ga at 2.83 Å and 4 La (2 at 3.13, 1 at 3.17 and 1 at 3.33 Å)", "Zn2": "4 Ga (2 at 2.60, 1 at 2.72 and 1 at 2.89 Å), 2 Zn at 2.99 Å and 4 La (2 at 3.13, 1 at 3.22 and 1 at 3.28 Å)", "Zn3": "1 Ga at 2.51 Å, 4 Zn (1 at 2.53, 2 at 2.56 and 1 at 2.73 Å) and 5 La (2 at 3.21, 2 at 3.34 and 1 at 3.36 Å)", "Zn4": "5 Zn (1 at 2.53, 2 at 2.92 and 2 at 2.99 Å), 3 Ga (1 at 2.57 and 2 at 2.95 Å) and 4 La (1 at 3.20, 1 at 3.25 and 2 at 3.50 Å)", "Ga1": "8 Zn (2 at 2.83, 2 at 2.89 and 4 at 2.95 Å) and 4 La at 3.40 Å [cuboctahedron]", "Ga2": "5 Zn at 2.51 to 2.72 Å and 5 La (2 at 3.21, 2 at 3.27 and 1 at 3.49 Å)"}, "lowest_mixture_of_other_formulas": [{"formula": "LaZn3Ga", "space_group": "I4mm", "share_of_atoms": 0.893, "formation_energy_eV_per_atom": -0.495, "structure_is_from": "Alexandria"}, {"formula": "LaZnGa", "space_group": "P6_3mc", "share_of_atoms": 0.107, "formation_energy_eV_per_atom": -0.627, "structure_is_by_analogy": true}], "energy_above_that_mixture_meV_per_atom": 63}, "notes_on_the_results": {"notes": ["No lower state came from starting with parallel or opposed spins."]}, "run_times": {"relaxation_and_ground_state": ["The learned potential PET-MAD, first guess at the structure, which DFT may not use (14 atoms): 16 s on 4 vCPUs (AMD EPYC).", "r²SCAN single point, 4 runs (14 atoms): from 17 s (135 k-points, light settings) to 31 s (40 k-points, spin-polarised) on 4 vCPUs (AMD EPYC), summing to 84 s.", "r²SCAN single point, 11 runs: from 7 s (14 atoms, 160 k-points, light settings) to 20 s (28 atoms, 72 k-points, spin-polarised, light settings) on 16 vCPUs (AMD EPYC), summing to 2.3 min.", "r²SCAN relaxation (14 atoms, 135 k-points, 7 steps): 21 s on 16 vCPUs (AMD EPYC).", "r²SCAN single point with band energies (14 atoms, 189 k-points, bands at 214 k-points): 26 s on 16 vCPUs (AMD EPYC).", "Together these used 56 vCPU-minutes."]}}